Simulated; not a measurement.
{"formula": "Sc2Fe3Si", "space_group": "P6_3/mmc", "property": "surface energy and work function", "of": {"face": "(1 0 -1 2)", "termination": "Sc, with 2 Fe at 0.37 Å, Sc at 0.71 Å and Fe at 0.87 Å beneath it as cut"}, "method": {"name": "r²SCAN on a slab", "program": "dft", "known_error": "In our r²SCAN tests on four faces of Fe and Ni, work functions were 0.25 to 1.0 eV too low, and Fe's mean surface energy matched measurement; other magnets' are untested."}, "notes": ["The slab was started in the crystal's magnetic order, and no other was tried at the face.", "The surface stress is rough: in our test on one face of a metal, it went from 0.8 to 1.9 N/m with the mesh and the thickness.", "The moments are sizes, for each element's outermost atoms, however deep those lie. Each is within a sphere whose radius is about 0.4 of its atom's shortest bond, so a change in that bond at the face changes the value by that alone.", "The cut breaks 30.5 Sc–Fe (2.87 to 2.93 Å), 10.2 Fe–Si (2.49 Å), 10.2 Sc–Sc (3.04 to 3.05 Å), 6.8 Fe–Fe (2.55 Å) and 6.8 Sc–Si (2.92 Å) bonds per nm², for the two new faces together.", "The slab is bare and stoichiometric. A learned potential (PET-OMat) chose its cut and starting positions, from which r²SCAN relaxed it. A reconstruction may have been missed, and no other thickness was tried.", "The remaining notes are on the crystal's structure and ground state.", "r²SCAN can give a metal moments that are too large, or that the real one lacks, and can choose the wrong order."], "values": {"surface_energy_J_per_m2": 2.01, "work_function_eV": 3.32, "tensile_surface_stress_averaged_over_directions_N_per_m": 1.5, "outer_atoms_move_out_from_slab_middle_A": {"Sc": -0.15}, "moment_within_spheres_of_topmost_atoms_μB": {"Fe": 2.71}, "their_moment_within_spheres_in_the_crystal_μB": {"Fe": 2.37}}, "structure": {"cell": {"a": 4.994, "c": 8.051}, "sites": [["Sc", "4f", "1/3", "2/3", 0.0607], ["Fe", "6h", 0.8297, 0.6594, 0.25], ["Si", "2a", 0, 0, 0]], "relaxed_in": "r²SCAN", "starting_structure": "a calculated one from the Materials Project", "slab": {"atoms": 48, "thickness_A": 11.8, "surface_cell": {"a": 4.99, "b": 11.82, "gamma": 90.0}}}, "ground_state": {"method": "r²SCAN", "program": "dft", "energy_above_hull_meV_per_atom": 0, "magnetic_order": "antiferromagnetic"}, "run_times": {"this_property": ["The learned potential PET-OMat, first guess at the structure, which DFT may not use (12 atoms): 9 s on 4 vCPUs (Intel Xeon).", "The learned potential PET-OMat, screening and relaxations of candidate slabs, 3 runs (at most 96 atoms): from 54 s (1 face) to 2.2 min (12 faces) on 16 vCPUs (Intel Xeon), summing to 4.2 min.", "r²SCAN relaxation in a fixed cell, 4 runs (spin-polarised, cell with vacuum): from 54 s (24 atoms, 64 k-points, 5 steps) to 7.7 min (48 atoms, 32 k-points, 5 steps) on 16 vCPUs (AMD EPYC), summing to 16 min.", "r²SCAN single point, 5 runs (spin-polarised): from 81 s (12 atoms, 1,210 k-points) to 5.0 min (48 atoms, 77 k-points, cell with vacuum) on 16 vCPUs, summing to 14 min.", "r²SCAN single point, 2 runs (spin-polarised): 62 s (12 atoms, 1,089 k-points) and 1.9 min (24 atoms, 121 k-points, cell with vacuum) on 4 vCPUs (Intel Xeon 6975P-C).", "r²SCAN single point (24 atoms, 693 k-points, spin-polarised): 8 s on one H100 GPU.", "Together these used 9.3 vCPU-hours and 8 s of an H100.", "These runs were for 4 cuts of its faces together."]}}